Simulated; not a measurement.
{"formula": "Zn2SnTa2O8", "space_group": "C2/c", "property": "Mössbauer parameters", "of": {"nucleus": "119Sn"}, "method": {"name": "r²SCAN", "program": "dft", "known_error": "In our tests its isomer shifts missed 27 measured ones by 0.12 mm/s on average, and its splittings were typically a quarter off, and too large for tin(II)."}, "notes": ["The parameters are for atoms at rest. Velocities are for the γ ray of 23.87 keV. The splitting has the sign of eQVzz, for the excited level's tabulated quadrupole moment Q of −132 mb (Stone, IAEA, INDC(NDS)-0833, 2021).", "The isomer shift is against CaSnO₃ or SnO₂, from the density at the nucleus by a straight line that is fitted to the measured shifts of 27 sites. How well it ranks similar crystals hasn't been tested.", "Spin–orbit coupling is left out, which can move the gradients at and beside Sn and Ta. In our tests it moved some heavy elements' by next to nothing, and Bi's in Bi₂Se₃ by over half.", "The remaining notes are on the crystal's structure and ground state.", "The gap in r²SCAN is typically 20 to 30% too narrow, by our tests."], "values": {"sites": {"Sn": {"isomer_shift_mm_per_s": 4.3, "quadrupole_splitting_mm_per_s": -0.16, "Vzz_1e21_V_per_m2": 1.96, "asymmetry": 0.16, "Vzz_axis": "at 55° to its shortest bond (to O)"}}}, "structure": {"cell": {"a": 20.809, "b": 5.871, "c": 5.381, "beta": 92.55}, "sites": [["Zn", "8f", 0.2211, 0.151, 0.2226], ["Sn", "4e", 0, 0.185, 0.25], ["Ta", "8f", 0.126, 0.3408, 0.7149], ["O", "8f", 0.0692, 0.1136, 0.6157], ["O", "8f", 0.0822, 0.4126, 0.0193], ["O", "8f", 0.1825, 0.3877, 0.4173], ["O", "8f", 0.199, 0.1496, 0.8539]], "relaxed_in": "r²SCAN", "starting_structure": "a calculated one from the Materials Project"}, "ground_state": {"method": "r²SCAN", "program": "dft", "energy_above_hull_meV_per_atom": 73, "magnetic_order": "none"}, "notes_on_the_results": {"notes": ["By Löwdin's projections, Sn's valence shell holds 1.86 s and 1.13 p electrons, of which the p orbital along the axis of Vzz holds 0.37 electrons, and the two across it 0.38 each on average. These counts move charge from anions to cations, so they compare only between sites with like neighbours, and to about 0.03 electron. In our tests an imbalance of under 0.2 electron followed the gradient poorly. In a few test crystals an s electron was worth about +3.6 mm/s of shift, and a p electron −0.4."]}, "run_times": {"this_property": ["r²SCAN single point with electric field gradients (26 atoms, 128 k-points): 16 s on 16 vCPUs (AMD EPYC).", "r²SCAN single point (26 atoms, 128 k-points): 20 s on 16 vCPUs (AMD EPYC).", "Together these used 9.6 vCPU-minutes."]}}